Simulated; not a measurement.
{"formula": "MgSiO3", "space_group": "P2_1/c", "property": "spin–orbit splittings at the band edges", "method": {"name": "r²SCAN with spin–orbit coupling", "program": "dft", "known_error": "In our tests on 11 semiconductors with no atom heavier than tellurium, r²SCAN's split-off energies were typically 5% under the measured ones (in Carrier and Wei, arXiv:cond-mat/0403409), while its gaps are usually too narrow, and its spin splittings have had only one test against measurement (Sakano et al., arXiv:1205.3005)."}, "notes": ["The bands, and so the gap, were made self-consistent with spin–orbit coupling, with no atom moved.", "The crystal has an inversion, which with time reversal keeps every level twofold, so no band's spins are split.", "The remaining notes are on the crystal's structure and ground state.", "The gap in r²SCAN is typically 20 to 30% too narrow, by our tests."], "structure": {"cell": {"a": 9.375, "b": 8.81, "c": 5.166, "beta": 103.28}, "sites": [["Mg", "4e", 0.2441, 0.0127, 0.4574], ["Mg", "4e", 0.2489, 0.6536, 0.4652], ["Si", "4e", 0.0536, 0.1629, 0.825], ["Si", "4e", 0.4567, 0.159, 0.2527], ["O", "4e", 0.1057, 0.193, 0.1542], ["O", "4e", 0.1239, 0.6604, 0.7474], ["O", "4e", 0.1344, 0.0176, 0.7447], ["O", "4e", 0.3665, 0.6604, 0.1797], ["O", "4e", 0.3769, 0.5009, 0.6979], ["O", "4e", 0.3938, 0.2185, 0.5114]], "relaxed_in": "r²SCAN", "starting_structure": "a measured one from the Crystallography Open Database"}, "values": {"r²SCAN_gap_without_the_coupling_eV": 5.64, "r²SCAN_gap_with_the_coupling_eV": 5.64, "valence_top_at": "Γ", "conduction_bottom_at": "Γ", "valence_spin_splitting_meV": 0, "valence_spin_splitting_coefficient_α_eV_Å": 0, "conduction_spin_splitting_meV": 0, "conduction_spin_splitting_coefficient_α_eV_Å": 0}, "measured": ["Measured on MgSiO3 (enstatite, Pbca): band gap 8.8 eV (300 K, normal-incidence specular reflectance)."], "ground_state": {"method": "r²SCAN", "program": "dft", "energy_above_hull_meV_per_atom": 0, "magnetic_order": "none"}, "notes_on_the_results": {"notes": ["Without the coupling, neither edge is a threefold level that lies clear of the other bands, so no split-off energy is given."]}, "run_times": {"this_property": ["r²SCAN+SOC single point with band energies (40 atoms, 24 k-points, with a search for the band edges): 32 min on 16 vCPUs (Intel Xeon)."]}}